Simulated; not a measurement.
{"formula": "K4Ti3S14", "space_group": "C2/c", "property": "band gap", "method": {"name": "HSE06, without phonons or spin–orbit coupling, but for the values that name the coupling", "program": "dft", "known_error": "In our tests on 150 semiconductors to which it gave 1 to 4 eV, HSE06 missed the measured gap by 0.3 eV on average, and was up to about 1 eV too narrow in ionic ones."}, "values": {"band_gap_eV": 2.24, "gap_type": "direct", "valence_top_at": "Γ", "conduction_bottom_at": "Γ", "least_direct_gap_eV": 2.24, "band_gap_with_spin_orbit_eV": 2.24}, "structure": {"cell": {"a": 21.122, "b": 8, "c": 13.053, "beta": 112.45}, "sites": [["K", "8f", 0.0718, 0.2404, 0.1476], ["K", "8f", 0.2007, 0.3212, 0.6103], ["Ti", "4e", 0, 0.7363, 0.25], ["Ti", "8f", 0.1676, 0.2539, 0.9153], ["S", "8f", 0.0385, 0.3479, 0.6016], ["S", "8f", 0.0696, 0.0852, 0.9196], ["S", "8f", 0.0863, 0.4883, 0.8689], ["S", "8f", 0.0954, 0.1616, 0.706], ["S", "8f", 0.1474, 0.0503, 0.399], ["S", "8f", 0.1733, 0.481, 0.3343], ["S", "8f", 0.2208, 0.2903, 0.1031]], "relaxed_in": "r²SCAN", "starting_structure": "a calculated one from the Materials Project"}, "ground_state": {"method": "r²SCAN", "program": "dft", "energy_above_hull_meV_per_atom": 0, "band_gap_eV": 1.45, "magnetic_order": "none"}, "notes_on_the_results": {"notes": ["Spin–orbit coupling doesn't change the gap in r²SCAN on this structure, and so is taken not to change HSE06's."]}, "run_times": {"this_property": ["HSE06 single point with band energies (42 atoms, 9 k-points, bands at 6 k-points): 40 s on 32 vCPUs (AMD EPYC).", "r²SCAN+SOC single point with band energies (42 atoms, 12 k-points, with a search for the band edges over many further k-points): 42 s on 16 vCPUs (AMD EPYC).", "Together these used 33 vCPU-minutes.", "Of these, the runs added for a study of the band edges with spin–orbit coupling (methods run: r²SCAN+SOC) used 11 vCPU-minutes.", "A calculation may also rest on runs that weren't added for it."]}}